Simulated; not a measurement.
{"formula": "Cs3Tl3VI8", "space_group": "R-3m", "property": "electric field gradients and quadrupole couplings", "method": {"name": "r²SCAN+U+rVV10 (U = 1 eV on V)", "program": "dft", "known_error": "In our tests on 74 crystals, none a known magnet or with a U, 83 quadrupole couplings lay typically 10% from the measured ones, but small ones can be far off, and in four salts with nearly degenerate d orbitals Fe's Mössbauer splittings were mostly 1.6 to 3 times too large."}, "notes": ["The gradients are for atoms at rest. Vzz is the tensor's principal value of largest size. A coupling is the size of eQVzz/h, for the isotope's tabulated quadrupole moment Q (Stone, IAEA, INDC(NDS)-0833, 2021). A site's number counts its element's sites in the structure's order.", "Spin–orbit coupling is left out, which can move the gradients at and beside Tl and I. In our tests it moved some heavy elements' by next to nothing, and Bi's in Bi₂Se₃ by over half.", "We haven't compared a gradient at Tl with measurement, so the known error doesn't cover it.", "The gradients are those of the magnetic state, whose order, uneven filling of the orbitals or slight distortion can give a site a gradient or an asymmetry that the structure's symmetry forbids. Where it makes a site's atoms differ, the largest is given. An NQR line leaves out the hyperfine field of that order, which would split it.", "The remaining notes are on the crystal's structure and ground state.", "In our tests on five chlorides and bromides, the gap in r²SCAN with a U was up to 1.5 eV too narrow.", "With spin–orbit coupling a gap in r²SCAN+U+rVV10 is usually too narrow, so it needn't be nearer the real one than the gap without.", "r²SCAN+U+rVV10 can choose the wrong magnetic order, or give one to a crystal that really has none."], "caution": "The crystal's structure or ground state is in some doubt; see the notes after the results.", "values": {"sites": {"Cs": {"Vzz_1e21_V_per_m2": 5.63, "asymmetry": 0.52, "isotope": "133Cs", "quadrupole_coupling_size_MHz": 0.467, "highest_NQR_line_MHz": 0.097}, "Tl": {"Vzz_1e21_V_per_m2": -6.85, "asymmetry": 0.76}, "V": {"Vzz_1e21_V_per_m2": -0.22, "asymmetry": 0.0, "isotope": "51V", "quadrupole_coupling_size_MHz": 0.275, "highest_NQR_line_MHz": 0.059}, "I1": {"Vzz_1e21_V_per_m2": -4.86, "asymmetry": 0.0, "Vzz_axis": "along c", "isotope": "127I", "quadrupole_coupling_size_MHz": 80.8, "highest_NQR_line_MHz": 24.2}, "I2": {"Vzz_1e21_V_per_m2": 13.5, "asymmetry": 0.36, "Vzz_axis": "towards a neighbouring V", "isotope": "127I", "quadrupole_coupling_size_MHz": 225, "highest_NQR_line_MHz": 65.8}}}, "structure": {"cell": {"a": 10.486, "c": 23.402}, "sites": [["Cs", "9d", 0.5, 0, 0.5], ["Tl", "9e", 0.5, 0, 0], ["V", "3b", 0, 0, 0.5], ["I", "6c", 0, 0, 0.2593], ["I", "18h", 0.1312, 0.8688, 0.5731]], "relaxed_in": "r²SCAN+U+rVV10 (U = 1 eV on V)", "starting_structure": "a calculated one from the Alexandria database"}, "ground_state": {"method": "r²SCAN+U+rVV10", "program": "dft", "energy_above_hull_meV_per_atom": 82, "magnetic_order": "antiferromagnetic", "kind_of_order_is_decided_in_this_method": false}, "notes_on_the_results": {"notes": ["By Löwdin's projections, I1's p orbital along the axis of Vzz holds 1.79 electrons, and the two across it 1.75 each on average; I2's p orbital along the axis of Vzz holds 1.78 electrons, and the two across it 1.80 each on average. These counts move charge from anions to cations, so they compare only between sites with like neighbours, and to about 0.03 electron. In our tests an imbalance of under 0.2 electron followed the gradient poorly.", "The remaining notes are on the crystal's structure and ground state.", "The magnetic order is undecided, since the lowest states are too close to rank with confidence. The spins lie 9.9 Å or more apart and hardly couple, so they would be paramagnetic at all but the lowest temperatures.", "The gap depends on the order: in r²SCAN+U+rVV10 and on the same k-points, another state, with a net moment of 3.0 μB per formula unit, has a gap that is 0.18 eV narrower.", "The ground state's band edges weren't searched for again with spin–orbit coupling, so its gap with that may be too wide."]}, "run_times": {"this_property": ["r²SCAN+U+rVV10 single point with electric field gradients (30 atoms, 32 k-points, spin-polarised): 2.4 min on 16 vCPUs (Intel Xeon).", "r²SCAN+U+rVV10 single point (30 atoms, 32 k-points, spin-polarised): 2.5 min on 16 vCPUs (Intel Xeon).", "Together these used 77 vCPU-minutes."]}}